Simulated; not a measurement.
{"formula": "Li2LaNpF8", "space_group": "I-4", "property": "relaxed structure and formation energy", "method": {"name": "r²SCAN+U (U = 1 eV on Np)", "program": "dft", "known_error": "On 18 oxides and halides of Np and Pu in our tests, each left out of the fit of its elements' energies, it missed measured formation enthalpies by 0.04 eV per atom on average, but, partly against estimated enthalpies, it put some halides 0.05 to 0.27 too low."}, "notes": ["A learned potential took the relaxation's first steps, and DFT finished it. No distortion of lower symmetry was looked for, except any that an order of spins or orbitals brings, so the crystal may be unstable against one.", "The values with spin–orbit coupling rest on a further run, with no atom moved and the spins started along c. All the others leave it out.", "The hull is built from a list of measured and predicted phases of these elements, in the same method. Most of those were relaxed by a learned potential and then loosely by DFT, which in a few left the potential's cell as it was.", "The energies of the metals with a U, and of O₂, F₂ and Cl₂, each have a shift that is fitted to measured formation enthalpies.", "In our tests on halides, partly against estimated enthalpies, the method favoured trivalent Np too much, by up to 0.25 eV per atom, which bears on the energy above the hull.", "A label such as Li1 counts that element's sites, in the structure's order.", "The formation energy is relative to bcc Li, double hcp La, Np's fitted energy and F₂'s fitted energy.", "Our list of phases has no other structure of this formula, so none was compared.", "The moments on neptunium are the spins alone, without the orbital moment, which opposes the spin and is usually as large or larger. The real moments on neptunium, and their order, may be quite different, or they may vanish.", "Neptunium has no stable isotope, so this crystal is radioactive.", "The formation energy isn't corrected for spin–orbit coupling.", "In our tests on NpO₂ and PuO₂, the gap in r²SCAN+U was 0.9 to 1.4 eV too narrow (against the measured gaps in McCleskey et al., J. Appl. Phys. 113, 013515, 2013).", "With spin–orbit coupling a gap in r²SCAN+U is usually too narrow, so it needn't be nearer the real one than the gap without.", "r²SCAN+U can choose the wrong magnetic order, or give one to a crystal that really has none."], "caution": "Some of these results are doubtful; see the notes after them.", "structure": {"cell": {"a": 5.303, "c": 11.589}, "sites": [["Li", "2a", 0, 0, 0], ["Li", "2c", 0, 0.5, 0.25], ["La", "2b", 0, 0, 0.5], ["Np", "2d", 0, 0.5, 0.75], ["F", "8g", 0.1508, 0.2716, 0.9194], ["F", "8g", 0.1535, 0.7721, 0.3297]], "relaxed_in": "r²SCAN+U (U = 1 eV on Np)", "before_relaxation": {"source": "a calculated one from the Alexandria database", "space_group": "I-4", "cell": {"a": 5.382, "c": 11.591}, "sites": [["Li", "2a", 0, 0, 0], ["Li", "2c", 0, 0.5, 0.25], ["La", "2b", 0, 0, 0.5], ["Np", "2d", 0, 0.5, 0.75], ["F", "8g", 0.1566, 0.273, 0.9179], ["F", "8g", 0.1604, 0.7734, 0.3309]]}}, "values": {"formation_energy_eV_per_atom": -3.922, "energy_above_hull_meV_per_atom": 49, "band_gap_eV": 2.89, "gap_is_direct": true, "least_direct_gap_eV": 2.89, "density_g_per_cm3": 5.52, "volume_Å3_per_atom": 13.58, "magnetic_order": "ferromagnetic", "kind_of_order_is_decided_in_this_method": false, "net_moment_μB_per_formula_unit": 4.0, "band_gap_with_spin_orbit_eV": 2.5, "dimensions_of_bonding": 3, "is_polar": false, "nearest_neighbours_Å": {"Li–F": 1.89, "Np–F": 2.39, "La–F": 2.4}, "neighbours": {"Li1": "4 F at 1.89 Å [LiF₄ tetrahedron, angles 104 to 121°]", "Li2": "4 F at 1.90 Å [LiF₄ tetrahedron, angles 104 to 122°]", "La": "8 F (4 at 2.40 and 4 at 2.45 Å) [LaF₈ triangular dodecahedron]", "Np": "8 F (4 at 2.39 and 4 at 2.44 Å) [NpF₈ triangular dodecahedron]", "F1": "1 Li at 1.89 Å, 1 La at 2.40 Å and 1 Np at 2.44 Å", "F2": "1 Li at 1.90 Å, 1 Np at 2.39 Å and 1 La at 2.45 Å"}, "shortest_distances_of_other_pairs_Å": {"Li–La": 3.75, "Li–Np": 3.75, "Li–Li": 3.93, "La–Np": 3.93}, "lowest_mixture_of_other_formulas": [{"formula": "LaF3", "space_group": "P-3c1", "share_of_atoms": 0.333, "formation_energy_eV_per_atom": -4.524, "structure_is_from": "the Materials Project"}, {"formula": "LiF", "space_group": "Fm-3m", "share_of_atoms": 0.333, "formation_energy_eV_per_atom": -3.182, "structure_is_from": "the Materials Project"}, {"formula": "NpF3", "space_group": "P6_3cm", "share_of_atoms": 0.333, "formation_energy_eV_per_atom": -4.209, "structure_is_by_analogy": true}], "energy_above_that_mixture_meV_per_atom": 49}, "notes_on_the_results": {"notes": ["The lowest orders that were compared lie within 1 meV per magnetic atom of each other, so in this method the crystal would order only below about 10 K, if at all, unless other pairs of spins couple more strongly.", "Through its 4 F, each Li shares corners with 4 La and 4 Np. Through its 8 F, La shares edges with 4 Np, and corners with 8 Li. Through its 8 F, Np shares edges with 4 La, and corners with 8 Li.", "The magnetic order is undecided, since the lowest states are too close to rank with confidence.", "An order of the f orbitals strains the crystal by up to 0.6% and shifts atoms by up to 0.02 Å, which is averaged out in the structure that is given.", "Occupations of the f shells' natural orbitals, out of 1 for each spin, with U = 1 eV on Np: Np, majority 1.00 × 2, 0.99 × 2, 0.03, 0.02 × 2 and minority 0.03, 0.02 × 5, 0.01. These 5f orbitals are found without spin–orbit coupling, which would mix them, so the real states are combinations of them.", "The electrons with a U may settle in several states, and this is the lowest that a search found in this cell. The orbitals with a U have less symmetry than the starting structure, and the atoms were free to follow.", "The band gap is direct, at the zone-boundary point k = (0, 0, 1). Both edges of the gap belong to the majority spin. Here k is in the reciprocal axes of the conventional cell."]}, "run_times": {"relaxation_and_ground_state": ["The learned potential PET-OMat, first guess at the structure, which DFT may not use (12 atoms): 11 s on 4 vCPUs (AMD EPYC).", "r²SCAN+U single point, 12 runs (spin-polarised): from 40 s (12 atoms, 32 k-points, light settings) to 2.5 min (12 atoms, 60 k-points) on 4 vCPUs (Intel Xeon), summing to 15 min.", "r²SCAN+U single point, 4 runs (24 atoms, spin-polarised): from 17 s (30 k-points, light settings) to 1.9 min (128 k-points) on 16 vCPUs, summing to 2.9 min.", "r²SCAN+U search for the lowest filling of the orbitals, 3 runs (12 atoms, 16 k-points, spin-polarised, light settings): 33 to 76 s each on 4 vCPUs (Intel Xeon), summing to 2.5 min.", "r²SCAN+U relaxation, 5 runs (12 atoms, spin-polarised): from 68 s (256 k-points, 2 steps) to 2.0 min (75 k-points, 8 steps) on 16 vCPUs, summing to 7.2 min.", "r²SCAN+U single point with band energies, 2 runs (12 atoms, 256 k-points, spin-polarised): 38 s (bands at 124 k-points) and 56 s (bands at 16 k-points) on 16 vCPUs.", "r²SCAN+U single point with band energies (12 atoms, 36 k-points, bands at 18 k-points, spin-polarised): 81 s on 4 vCPUs (Intel Xeon).", "r²SCAN+U+SOC single point with band energies, 2 runs (12 atoms, 36 k-points): 88 s (bands at 18 k-points) and 2.2 min (with a search for the band edges over many further k-points) on 16 vCPUs.", "Together these used 5.4 vCPU-hours."]}}